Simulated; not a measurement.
{"material": "P4/mmm PdHg(101) on P4₂/mnm RuO₂(110)", "family": "joints between two conductors", "design": {"substrate": "RuO2", "film": "PdHg", "fit": 1}, "method": "One abrupt interface between two stoichiometric slabs in vacuum, at 0 K, with the film strained to the substrate. Indices are on the axes of each space group's standard setting. Each crystal was relaxed beforehand in r²SCAN+rVV10 in VASP. The learned potential PET-MAD ranked its faces and endings, and with D3 chose the arrangement, and but for magnetic metals and some other magnets set the film's thinning and inner displacements and each slab's far face, which DFT holds as they are. r²SCAN+rVV10 in our DFT code (PAW, 480 eV, dipole correction) relaxed up to 6 Å on each side of the interface, and the same atoms of each slab alone, for up to three pairs of endings. The values are those of the pair with the highest work of separation less the cost of its two cuts, which is the potential's less what the bare slabs gain in DFT.", "check_against_measurements": {"summary": "The works were compared with published values for 30 pairs. The 6 pairs of solid elements, whose values rest on estimated surface energies, were 0.27 J/m² off (root mean square), but the 24 of a metal on a carbide, nitride or boride, mostly measured as liquid drops and then raised by 28% (the median by which the solid metals' calculated surface energies exceed their liquids' measured surface tensions), were 1.3 J/m² too high on average, and their differences hardly beat predicting none (1.15 against 1.26 J/m²). The work functions of 41 faces, nearly all of elements, were 0.31 eV off, and 0.11 eV too low on average. Works between other compounds, and the distance, are unchecked. About a fifth of the library was added after this comparison: most of its magnets, ordered alloys and semimetals, every crystal of over 24 atoms, and those with Pr, Nd or a noble gas.", "properties": {"work of separation": {"bar": "missed, with an error in a change of 1.18 J/m², against a bar of 0.45 and 1.44 for predicting no change", "least_change_taken_as_resolved": "1.45 J/m²"}, "contact potential": {"bar": "missed, with an error in a change of 0.41 eV, against a bar of 0.30 and 0.82 for predicting no change", "least_change_taken_as_resolved": "0.45 eV"}}}, "warnings": ["Nothing tests how far the two crystals would react in time, or whether this interface could be grown. Other faces, endings or oxygen contents can give very different values."], "substrate": {"formula": "RuO2", "space_group": "P4_2/mnm", "lattice_lengths_A": [4.469, 4.469, 3.11], "face": "(110)", "cells_in_the_ending": 1, "outer_planes_before_relaxing": "O, Ru₂O₂ at 1.2 Å, O at 2.5 Å", "on_the_relaxed_bare_face": "each element's outermost atom lies at a depth of 0.0 Å for O and 1.1 Å for Ru", "bare_work_function_eV": 5.46}, "film": {"formula": "PdHg", "space_group": "P4/mmm", "lattice_lengths_A": [3.03, 3.03, 3.791], "face": "(101)", "cells_in_the_ending": 1, "outer_planes_before_relaxing": "PdHg, PdHg at 2.4 Å", "on_the_relaxed_bare_face": "each element's outermost atom lies at a depth of 0.0 Å for Hg and 0.3 Å for Pd", "note": "The lattice lengths are the unstrained crystal's, and the bare levels the strained film's.", "bare_work_function_eV": 4.72}, "fit": "4 cells of PdHg(101) on 3 of RuO₂(110), with [010] along [1-10], in 59.0 Å² and 112 atoms; the film is strained by +4.3% and −3.9% in the plane and −0.3% along its normal", "values": {"work_of_separation_J_per_m2": 1.29, "shortest_distance_across_A": 2.08, "contact_potential_eV": -0.75}, "standard_errors": {}, "definitions": {"work_of_separation_J_per_m2": "The energy to part the interface into two relaxed slabs, with the film still strained.", "shortest_distance_across_A": "The shortest distance between an atom of the substrate and one of the film.", "contact_potential_eV": "The film's work function less the substrate's, on the bare faces that join."}, "search": ["the learned potential PET-MAD, with D3's dispersion, relaxed 32 placings, and has a work of separation of 1.20 J/m² for this one", "RuO₂ ends, before relaxing and in one cell of its face, in O, Ru₂O₂ at 1.2 Å, O at 2.5 Å", "PdHg ends, before relaxing and in one cell of its face, in PdHg, PdHg at 2.4 Å", "PdHg's (101) is (111) on the fcc-like axes that are often used for it"], "other_endings": [], "bonding": "shortest distance across 2.08 Å (Pd–O, the film's atom first); contacts within 1.17 times their covalent radii and 0.7 Å of both atoms' shortest: Pd–O 3.4 per nm² at 2.08–2.12 Å, Pd–Ru 3.4 per nm² at 3.07–3.08 Å", "structure": {"cell_A": [[0.0, 6.32, 0.0], [-9.331, 0.0, 0.0], [0.0, 0.0, 38.4]], "symbols": "O Ru Ru O O O O Ru Ru O O O O Ru Ru O O O O Ru Ru O O O O Ru Ru O O O O Ru Ru O O O O Ru Ru O O O O Ru Ru O O O O Ru Ru O O O O Ru Ru O O O O Ru Ru O O O O Ru Ru O O O Pd Hg Pd Hg Pd Hg Pd Hg Pd Hg Pd Hg Pd Hg Pd Hg Pd Hg Pd Hg Pd Hg Pd Hg Pd Hg Pd Hg Pd Hg Pd Hg Pd Hg Pd Hg Pd Hg Pd Hg", "substrate_atoms": 72, "positions_from_the_learned_potential_A": [[-6.22, 0.0, 7.6], [-6.22, 3.16, 8.87], [-4.67, 0.0, 8.69], [-4.66, 1.96, 8.73], [-4.66, 4.36, 8.72], [-6.22, 0.0, 9.98], [-6.22, 3.16, 10.74], [-6.22, 0.0, 11.92], [-4.67, 3.16, 11.95], [-4.66, 5.1, 11.94], [-4.66, 1.22, 11.94], [-6.22, 3.16, 13.17], [-6.22, 0.0, 13.87], [-6.22, 3.16, 15.1], [-4.67, 0.0, 15.11], [-4.67, 1.94, 15.1], [-4.67, 4.38, 15.1], [-6.22, 0.0, 16.34], [-6.2, 3.16, 17.03], [-6.23, 0.0, 18.26], [-4.66, 3.16, 18.28], [-4.66, 5.11, 18.33], [-4.66, 1.21, 18.34], [-6.26, 3.16, 19.47], [-3.11, 0.0, 7.6], [-3.11, 3.16, 8.87], [-1.56, 0.0, 8.69], [-1.55, 1.96, 8.73], [-1.55, 4.36, 8.72], [-3.11, 0.0, 9.98], [-3.11, 3.16, 10.74], [-3.11, 0.0, 11.92], [-1.56, 3.16, 11.95], [-1.55, 5.1, 11.94], [-1.55, 1.22, 11.94], [-3.11, 3.16, 13.17], [-3.11, 0.0, 13.87], [-3.12, 3.16, 15.1], [-1.56, 6.32, 15.11], [-1.56, 1.94, 15.11], [-1.56, 4.38, 15.11], [-3.11, 0.0, 16.34], [-3.14, 3.16, 17.03], [-3.1, 6.32, 18.25], [-1.56, 3.16, 18.22], [-1.55, 5.1, 18.28], [-1.55, 1.21, 18.28], [-3.06, 3.16, 19.45], [-0.0, 0.0, 7.6], [-9.33, 3.16, 8.87], [-7.78, 0.0, 8.69], [-7.77, 1.96, 8.73], [-7.77, 4.36, 8.72], [-9.33, 0.0, 9.98], [-0.0, 3.16, 10.74], [-9.33, 0.0, 11.92], [-7.78, 3.16, 11.95], [-7.77, 5.1, 11.94], [-7.77, 1.22, 11.94], [0.0, 3.16, 13.17], [0.0, 0.0, 13.87], [-9.33, 3.16, 15.1], [-7.77, 6.32, 15.11], [-7.77, 1.94, 15.11], [-7.77, 4.38, 15.11], [-9.33, 0.0, 16.33], [-9.33, 3.16, 17.02], [-9.33, 6.32, 18.23], [-7.77, 3.16, 18.23], [-7.77, 5.1, 18.28], [-7.78, 1.22, 18.29], [-0.01, 3.16, 19.46], [-6.09, 3.19, 30.51], [-3.77, 4.77, 30.8], [-3.99, 3.19, 28.29], [-6.34, 4.77, 28.26], [-6.63, 3.19, 25.95], [-4.3, 4.77, 25.95], [-4.62, 3.19, 23.62], [-6.93, 4.79, 23.65], [-6.97, 3.2, 21.46], [-4.71, 4.86, 21.25], [-1.43, 3.19, 30.51], [-8.44, 4.77, 30.8], [-8.65, 3.19, 28.29], [-1.67, 4.77, 28.26], [-1.96, 3.19, 25.95], [-8.96, 4.77, 25.95], [-9.25, 3.2, 23.5], [-2.24, 4.77, 23.64], [-2.51, 3.18, 21.46], [-0.05, 4.83, 21.13], [-6.09, 0.03, 30.51], [-3.77, 1.61, 30.8], [-3.99, 0.03, 28.29], [-6.34, 1.61, 28.26], [-6.63, 0.03, 25.95], [-4.3, 1.61, 25.95], [-4.59, 0.03, 23.69], [-6.93, 1.59, 23.65], [-7.05, 0.02, 21.28], [-4.72, 1.51, 21.26], [-1.43, 0.03, 30.51], [-8.44, 1.61, 30.8], [-8.65, 0.03, 28.29], [-1.67, 1.61, 28.26], [-1.96, 0.03, 25.95], [-8.96, 1.61, 25.95], [-9.28, 0.03, 23.58], [-2.23, 1.6, 23.64], [-2.39, 0.03, 21.29], [-0.04, 1.54, 21.16]], "relaxed_positions_A": [[-6.22, 0.0, 7.6], [-6.22, 3.16, 8.87], [-4.67, 0.0, 8.69], [-4.66, 1.96, 8.73], [-4.66, 4.36, 8.72], [-6.22, 0.0, 9.98], [-6.22, 3.16, 10.74], [-6.22, 0.0, 11.92], [-4.67, 3.16, 11.95], [-4.66, 5.1, 11.94], [-4.66, 1.22, 11.94], [-6.22, 3.16, 13.17], [-6.22, 0.0, 13.87], [-6.22, 3.16, 15.1], [-4.67, -0.0, 15.12], [-4.67, 1.93, 15.1], [-4.67, 4.39, 15.11], [-6.22, 0.0, 16.35], [-6.21, 3.16, 17.02], [-6.24, 0.0, 18.28], [-4.67, 3.16, 18.26], [-4.67, 5.11, 18.36], [-4.67, 1.21, 18.36], [-6.26, 3.16, 19.43], [-3.11, 0.0, 7.6], [-3.11, 3.16, 8.87], [-1.56, 0.0, 8.69], [-1.55, 1.96, 8.73], [-1.55, 4.36, 8.72], [-3.11, 0.0, 9.98], [-3.11, 3.16, 10.74], [-3.11, 0.0, 11.92], [-1.56, 3.16, 11.95], [-1.55, 5.1, 11.94], [-1.55, 1.22, 11.94], [-3.11, 3.16, 13.17], [-3.11, 0.0, 13.87], [-3.12, 3.16, 15.1], [-1.56, 6.32, 15.12], [-1.56, 1.93, 15.11], [-1.56, 4.39, 15.11], [-3.11, 0.0, 16.35], [-3.13, 3.16, 17.01], [-3.1, 6.32, 18.27], [-1.55, 3.16, 18.22], [-1.56, 5.09, 18.28], [-1.56, 1.23, 18.28], [-3.07, 3.16, 19.41], [-0.0, 0.0, 7.6], [-9.33, 3.16, 8.87], [-7.78, 0.0, 8.69], [-7.77, 1.96, 8.73], [-7.77, 4.36, 8.72], [-9.33, 0.0, 9.98], [-0.0, 3.16, 10.74], [-9.33, 0.0, 11.92], [-7.78, 3.16, 11.95], [-7.77, 5.1, 11.94], [-7.77, 1.22, 11.94], [0.0, 3.16, 13.17], [0.0, 0.0, 13.87], [-9.33, 3.16, 15.09], [-7.77, 6.32, 15.12], [-7.78, 1.93, 15.11], [-7.78, 4.39, 15.11], [-9.33, 0.0, 16.33], [-9.33, 3.16, 17.0], [-9.33, 6.32, 18.22], [-7.78, 3.16, 18.23], [-7.78, 5.09, 18.29], [-7.78, 1.23, 18.3], [-0.02, 3.16, 19.47], [-6.07, 3.18, 30.5], [-3.75, 4.76, 30.79], [-3.96, 3.18, 28.28], [-6.31, 4.76, 28.25], [-6.6, 3.18, 25.94], [-4.27, 4.76, 25.94], [-4.57, 3.18, 23.62], [-6.89, 4.79, 23.63], [-6.96, 3.19, 21.43], [-4.74, 4.86, 21.23], [-1.4, 3.18, 30.5], [-8.41, 4.76, 30.79], [-8.63, 3.18, 28.28], [-1.65, 4.76, 28.25], [-1.94, 3.18, 25.94], [-8.94, 4.76, 25.94], [-9.2, 3.18, 23.54], [-2.19, 4.76, 23.62], [-2.56, 3.18, 21.43], [-0.06, 4.8, 21.16], [-6.07, 0.02, 30.5], [-3.75, 1.6, 30.79], [-3.96, 0.02, 28.28], [-6.31, 1.6, 28.25], [-6.6, 0.02, 25.94], [-4.27, 1.6, 25.94], [-4.54, 0.02, 23.66], [-6.89, 1.58, 23.63], [-7.07, 0.02, 21.24], [-4.74, 1.51, 21.23], [-1.4, 0.02, 30.5], [-8.41, 1.6, 30.79], [-8.63, 0.02, 28.28], [-1.65, 1.6, 28.25], [-1.94, 0.02, 25.94], [-8.94, 1.6, 25.94], [-9.23, 0.02, 23.55], [-2.19, 1.6, 23.62], [-2.4, 0.02, 21.26], [-0.06, 1.56, 21.17]], "largest_force_eV_per_A": 0.032}, "run_times": ["structure search with the learned potential PET-MAD and D3 (112 atoms): 345 s on 16 vCPUs (AMD EPYC).", "r²SCAN+rVV10 relaxation of a slab in our DFT code, 3 runs (40 to 112 atoms): 91 to 475 s each on 16 vCPUs (Intel Xeon).", "r²SCAN+rVV10 single point of a slab in our DFT code, 3 runs (40 to 112 atoms): 45 to 390 s each on 16 vCPUs (Intel Xeon)."]}